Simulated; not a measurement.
{"formula": "C12H10BiBr3N2", "space_group": "P-1", "property": "electric field gradients and quadrupole couplings", "method": {"name": "r²SCAN+rVV10", "program": "dft", "known_error": "In our tests on 74 crystals, 83 quadrupole couplings of various elements lay typically 10% from the measured ones, and within 25% four times in five, though small ones can be far off."}, "notes": ["The gradients are for atoms at rest. Vzz is the tensor's principal value of largest size. A coupling is the size of eQVzz/h, for the isotope's tabulated quadrupole moment Q (Stone, IAEA, INDC(NDS)-0833, 2021, and for Bi arXiv:2503.19488). A site's number counts its element's sites in the structure's order. The gradients are calculated with harder PAW data than usual, which can change the gradients at elements other than Bi by about a tenth.", "Spin–orbit coupling is left out, which can move the gradients at and beside Bi. In our tests it moved some heavy elements' by next to nothing, and Bi's in Bi₂Se₃ by over half.", "Our tests had no ²H, and no ¹⁴N in a molecule. Where water or a CH₃, NH₃ or NH₄ group turns, a measured coupling is an average, and can be far smaller."], "caution": "The crystal's structure or ground state is in some doubt; see the notes after the results.", "structure": {"cell": {"a": 9.042, "b": 9.17, "c": 10.034, "alpha": 77.6, "beta": 65.06, "gamma": 75.39}, "sites": [["N", "2i", 0.0991, 0.1455, 0.2057], ["N", "2i", 0.2596, 0.227, 0.7429], ["H", "2i", 0.0568, 0.6744, 0.8584], ["H", "2i", 0.0992, 0.5201, 0.1286], ["H", "2i", 0.1686, 0.3913, 0.606], ["H", "2i", 0.2646, 0.98, 0.2729], ["H", "2i", 0.3203, 0.5834, 0.6027], ["H", "2i", 0.3292, 0.5835, 0.1434], ["H", "2i", 0.3654, 0.0767, 0.8777], ["H", "2i", 0.4314, 0.1573, 0.2685], ["H", "2i", 0.472, 0.7476, 0.1162], ["H", "2i", 0.509, 0.338, 0.3131], ["C", "2i", 0.0531, 0.2938, 0.1674], ["C", "2i", 0.14, 0.4011, 0.1606], ["C", "2i", 0.2336, 0.1005, 0.2395], ["C", "2i", 0.2493, 0.3655, 0.6664], ["C", "2i", 0.2793, 0.3564, 0.1979], ["C", "2i", 0.3258, 0.2009, 0.2374], ["C", "2i", 0.3346, 0.4719, 0.6647], ["C", "2i", 0.3599, 0.1901, 0.8175], ["C", "2i", 0.3654, 0.4715, 0.1953], ["C", "2i", 0.4376, 0.4362, 0.744], ["C", "2i", 0.4503, 0.2893, 0.8205], ["C", "2i", 0.4775, 0.4488, 0.2564], ["Bi", "2i", 0.0812, 0.0422, 0.7582], ["Br", "2i", 0.0534, 0.7502, 0.4162], ["Br", "2i", 0.2061, 0.8257, 0.978], ["Br", "2i", 0.3334, 0.8928, 0.5422]], "relaxed_in": "r²SCAN+rVV10", "starting_structure": "a measured one from the Crystallography Open Database"}, "values": {"sites": {"N1": {"Vzz_1e21_V_per_m2": -5.94, "asymmetry": 0.11, "isotope": "14N", "quadrupole_coupling_size_MHz": 2.94, "highest_NQR_line_MHz": 2.29}, "N2": {"Vzz_1e21_V_per_m2": -6.18, "asymmetry": 0.13, "isotope": "14N", "quadrupole_coupling_size_MHz": 3.05, "highest_NQR_line_MHz": 2.39}, "H1": {"Vzz_1e21_V_per_m2": 2.68, "asymmetry": 0.09, "isotope": "2H", "quadrupole_coupling_size_MHz": 0.185, "highest_NQR_line_MHz": 0.143}, "H2": {"Vzz_1e21_V_per_m2": 2.75, "asymmetry": 0.07, "isotope": "2H", "quadrupole_coupling_size_MHz": 0.19, "highest_NQR_line_MHz": 0.146}, "H3": {"Vzz_1e21_V_per_m2": 2.62, "asymmetry": 0.08, "isotope": "2H", "quadrupole_coupling_size_MHz": 0.181, "highest_NQR_line_MHz": 0.139}, "H4": {"Vzz_1e21_V_per_m2": 2.66, "asymmetry": 0.09, "isotope": "2H", "quadrupole_coupling_size_MHz": 0.184, "highest_NQR_line_MHz": 0.142}, "H5": {"Vzz_1e21_V_per_m2": 2.68, "asymmetry": 0.06, "isotope": "2H", "quadrupole_coupling_size_MHz": 0.185, "highest_NQR_line_MHz": 0.142}, "H6": {"Vzz_1e21_V_per_m2": 2.69, "asymmetry": 0.09, "isotope": "2H", "quadrupole_coupling_size_MHz": 0.186, "highest_NQR_line_MHz": 0.144}, "H7": {"Vzz_1e21_V_per_m2": 2.66, "asymmetry": 0.09, "isotope": "2H", "quadrupole_coupling_size_MHz": 0.184, "highest_NQR_line_MHz": 0.142}, "H8": {"Vzz_1e21_V_per_m2": 2.75, "asymmetry": 0.07, "isotope": "2H", "quadrupole_coupling_size_MHz": 0.19, "highest_NQR_line_MHz": 0.146}, "H9": {"Vzz_1e21_V_per_m2": 2.75, "asymmetry": 0.07, "isotope": "2H", "quadrupole_coupling_size_MHz": 0.19, "highest_NQR_line_MHz": 0.146}, "H10": {"Vzz_1e21_V_per_m2": 2.65, "asymmetry": 0.08, "isotope": "2H", "quadrupole_coupling_size_MHz": 0.183, "highest_NQR_line_MHz": 0.141}, "C1": {"Vzz_1e21_V_per_m2": 3.69, "asymmetry": 0.67}, "C2": {"Vzz_1e21_V_per_m2": 3.51, "asymmetry": 0.1}, "C3": {"Vzz_1e21_V_per_m2": 3.86, "asymmetry": 0.69}, "C4": {"Vzz_1e21_V_per_m2": 3.91, "asymmetry": 0.67}, "C5": {"Vzz_1e21_V_per_m2": 4.35, "asymmetry": 0.14}, "C6": {"Vzz_1e21_V_per_m2": 3.61, "asymmetry": 0.06}, "C7": {"Vzz_1e21_V_per_m2": 3.72, "asymmetry": 0.07}, "C8": {"Vzz_1e21_V_per_m2": 3.63, "asymmetry": 0.7}, "C9": {"Vzz_1e21_V_per_m2": 3.87, "asymmetry": 0.44}, "C10": {"Vzz_1e21_V_per_m2": 4.4, "asymmetry": 0.14}, "C11": {"Vzz_1e21_V_per_m2": 3.49, "asymmetry": 0.06}, "C12": {"Vzz_1e21_V_per_m2": 3.76, "asymmetry": 0.45}, "Bi": {"Vzz_1e21_V_per_m2": 24.1, "asymmetry": 0.07, "Vzz_axis": "towards a neighbouring N", "isotope": "209Bi", "quadrupole_coupling_size_MHz": 246, "highest_NQR_line_MHz": 41.0}, "Br1": {"Vzz_1e21_V_per_m2": 31.2, "asymmetry": 0.12, "isotope": "79Br", "quadrupole_coupling_size_MHz": 233, "highest_NQR_line_MHz": 117}, "Br2": {"Vzz_1e21_V_per_m2": -10.9, "asymmetry": 0.17, "isotope": "79Br", "quadrupole_coupling_size_MHz": 81.1, "highest_NQR_line_MHz": 40.7}, "Br3": {"Vzz_1e21_V_per_m2": 31.8, "asymmetry": 0.09, "isotope": "79Br", "quadrupole_coupling_size_MHz": 238, "highest_NQR_line_MHz": 119}}}, "ground_state": {"method": "r²SCAN+rVV10", "program": "dft", "energy_above_hull_meV_per_atom": 207, "magnetic_order": "none"}, "notes_on_the_results": {"notes": ["By Löwdin's projections, Bi's p orbital along the axis of Vzz holds 0.60 electrons, and the two across it 0.68 each on average. These counts move charge from anions to cations, so they compare only between sites with like neighbours, and to about 0.03 electron. In our tests an imbalance of under 0.2 electron followed the gradient poorly.", "The remaining notes are on the crystal's structure and ground state.", "Spin–orbit coupling narrows the gap in r²SCAN+rVV10 little, if at all. In our tests on such compounds of Pb, Bi or Po, that gap was typically 20 to 30% narrower than HSE06's, which may itself be too wide."]}, "run_times": {"this_property": ["r²SCAN+rVV10 single point with electric field gradients (56 atoms, 60 k-points, 800 eV cutoff): 1.8 min on 16 vCPUs (AMD EPYC).", "r²SCAN+rVV10 single point (56 atoms, 60 k-points): 56 s on 16 vCPUs (AMD EPYC).", "Together these used 43 vCPU-minutes."]}}